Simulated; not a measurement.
{"formula": "Nb12MoSn3", "space_group": "Pmmm", "property": "orbital make-up of the electronic states", "method": {"name": "r²SCAN, with Löwdin's projections of the states", "program": "our DFT code", "known_error": "In our tests on 61 crystals, our DFT code and VASP agreed within 0.05 eV on a centre and 1 point on a share nine times in ten, but another choice of orbitals often changes a share by 10 to 60% of itself, and typically moves a centre by 0.1 eV, or by 0.3 for an early metal's d and 0.7 for a metal's p."}, "notes": ["Our DFT code projects the states on free atoms' orbitals, made orthogonal by Löwdin's method, and our own script averages over energy, so counts and shares are approximate.", "A shell's centre is the mean energy of the middle 80% of its filled states, over all its element's atoms, and its marks are the means around their 10% and 90% points. Its count includes its share of the bonds, so a formally empty shell has one too.", "Energies are from the Fermi level, and states are counted down to −17 eV. A shell may have gaps between its marks, so its centre is a mean and needn't be a level. Weight in a distant band can pull a mark far out, and the centre too.", "Densities of states are of both spins, and are converged to about 5%, except beside narrow peaks and in dips. Those at the Fermi level are averaged over about 0.1 eV, so beside a steep edge they take in its tail.", "The rest of the states lies in shells that aren't named, such as most elements' outer s, or in no orbital, as between the atoms. Most metals' empty p shells aren't projected on, so their neighbours' counts and shares take in part of that weight.", "These states are calculated without spin–orbit coupling, which would split Sn 5p."], "values": {"filled_shells": {"Nb 4d": {"electrons_per_atom": 4.3, "centre_eV": -1.88, "lower_mark_eV": -3.9, "upper_mark_eV": -0.4}, "Mo 4d": {"electrons_per_atom": 5.2, "centre_eV": -2.0, "lower_mark_eV": -3.4, "upper_mark_eV": -0.6}, "Sn 5s": {"electrons_per_atom": 1.2, "centre_eV": -8.43, "lower_mark_eV": -9.0, "upper_mark_eV": -5.6}, "Sn 5p": {"electrons_per_atom": 2.8, "centre_eV": -3.26, "lower_mark_eV": -4.8, "upper_mark_eV": -1.2}}, "states_at_the_fermi_level_per_eV_per_atom": 0.82, "mean_states_per_eV_per_atom_in_ranges_from_the_fermi_level": {"−1.5 to 0 eV": 1.07, "−0.3 to 0 eV": 0.94, "0 to 0.3 eV": 0.66, "0 to 1.5 eV": 0.62}, "shares_at_the_fermi_level_percent": {"Nb 4d": 84, "Sn 5p": 4, "Mo 4d": 3, "Sn 5s": 1, "the rest": 9}, "states_at_the_fermi_level_per_eV_per_atom_of_its_element": {"Nb 4d": 0.92, "Mo 4d": 0.36, "Sn 5s": 0.025, "Sn 5p": 0.16}}, "structure": {"cell": {"a": 5.273, "b": 5.287, "c": 10.543}, "sites": [["Nb", "2i", 0.2588, 0, 0], ["Nb", "2j", 0.249, 0, 0.5], ["Nb", "2r", 0, 0.5, 0.1175], ["Nb", "2r", 0, 0.5, 0.3715], ["Nb", "4v", 0.5, 0.2575, 0.2434], ["Mo", "1f", 0.5, 0.5, 0], ["Sn", "1h", 0.5, 0.5, 0.5], ["Sn", "2q", 0, 0, 0.25]], "relaxed_in": "r²SCAN", "starting_structure": "a calculated one from the Alexandria database"}, "ground_state": {"method": "r²SCAN", "program": "our DFT code", "energy_above_hull_meV_per_atom": 0, "magnetic_order": "none"}, "notes_on_the_results": {"notes": ["Within 1.5 eV of the Fermi level the density of states, per eV and atom and averaged over about 0.1 eV, is highest (1.21) at −0.65 eV. Within 1.5 eV of the Fermi level it is lowest (0.51) at +0.80 eV."]}, "run_times": {"this_property": ["Our DFT code, r²SCAN single point with density of states (16 atoms, 196 k-points, 1,183-point k-mesh for the density of states): 42 s on 16 vCPUs (AMD EPYC)."]}}